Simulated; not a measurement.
{"formula": "Ca4Al2Si2O11", "space_group": "C2", "property": "doping limits", "method": {"name": "r²SCAN supercells of the charged native defects, at one k-point, corrected for their size, and set against HSE06's band edges", "program": "VASP 6.6.1, with our DFT code for the band edges and the permittivity, and pydefect 0.10.1 for the correction", "known_error": "Where two crystals' limits differed by 0.75 eV or more, the one with the lower value had reached the higher measured carrier density in 26 of 26 p-type pairs, mostly against three oxides, and 36 of 47 n-type ones, and in wide gaps the limits can be too hopeful by 0.7 eV or more."}, "notes": ["The limits are from vacancies of Ca, Al, Si and O; the vacancy of a whole SiO₄ ion; interstitial Ca, Al, Si and O; the antisites O on Ca, O on Al, O on Si, Ca on O, Al on O, Al on Ca, Si on O, Si on Ca, Si on Al, Ca on Al and Al on Si. Of the sites of O, only three were calculated. Net charges are in brackets, with any spin. With its electrons paired, each is taken at its usual charges, or, if it has none, at growing charges of both signs, up to one that is too great for it, and beyond 4 only as far as its ions' full charges lead. Unpaired electrons are tried where one of those states has a level for them. A listed state needn't be the defect's stable one anywhere in the gap, and at a high charge may include carriers that the host traps beside it. No molecular ion was calculated as an interstitial. The supercell has 76 atoms, and its images lie 10.4 Å apart. There, at one mean-value k-point, away from Γ, VASP relaxed 186 defect structures with PBEsol, and then, with r²SCAN, each defect's best at each charge that it held. A relaxation stops, often at its first step in the second functional, once it is predicted to gain under 4 meV more in the first or 8 meV in the second, and that gain is counted. One that runs out of steps may have up to 50 meV left. The size correction (after Kumagai and Oba) uses a static permittivity of 11.6 to 19.1 by axis.", "A limit is the Fermi level at which the first of these native defects costs nothing, and says nothing of whether a dopant dissolves or is shallow.", "The remaining notes are on the crystal's structure and ground state.", "The gap in r²SCAN is typically 20 to 30% too narrow, by our tests."], "caution": "Some of these results are doubtful; see the notes after them.", "structure": {"cell": {"a": 9.146, "b": 5.206, "c": 9.125, "beta": 109.52}, "sites": [["Ca", "2a", 0, 0, 0], ["Ca", "2b", 0, 0.5685, 0.5], ["Ca", "4c", 0.2382, 0.5061, 0.2215], ["Al", "4c", 0.1277, 0.507, 0.8793], ["Si", "4c", 0.1095, 0.0157, 0.3389], ["O", "2a", 0, 0.5334, 0], ["O", "4c", 0.0163, 0.7931, 0.7535], ["O", "4c", 0.0203, 0.2893, 0.2812], ["O", "4c", 0.1662, 0.9541, 0.5193], ["O", "4c", 0.2249, 0.2251, 0.9906], ["O", "4c", 0.2483, 0.9957, 0.2622]], "relaxed_in": "r²SCAN", "starting_structure": "a calculated one from the Materials Cloud three-dimensional crystals database, as copied in the data set Massive Atomic Diversity"}, "values": {"host_band_gap_eV": 6.57, "p_type_limit_above_valence_band_eV": 0.9, "n_type_limit_below_conduction_band_eV": 2.3, "growth_for_these_limits": "the best for each doping"}, "ground_state": {"method": "r²SCAN", "program": "our DFT code", "energy_above_hull_meV_per_atom": 34, "magnetic_order": "none"}, "notes_on_the_results": {"notes": ["Aligned by the mean electrostatic potential, HSE06's valence-band top lies 0.82 eV below r²SCAN's, and its conduction-band bottom 0.19 eV above r²SCAN's, whose gap is 5.56 eV with the supercell's settings. The chemical potentials are bounded by the crystal's competing phases, calculated in our DFT code with r²SCAN at 0 K, and by O₂ at 1000 K and 1 bar, with free energies from CODATA and the NIST-JANAF tables. Any lower form of its own formula is ignored. These energies put the crystal 34 meV per atom above its competing phases of other formulas, so it is taken as level with them, which narrows the chemical potentials' range or fixes them.", "p-type limit: 0.90 eV, counted from the valence-band top into the gap. With the Fermi level there, the O vacancy (2+) costs nothing. This is with chemical potentials, counted from the elements at 0 K, of −5.52 eV for Ca, −6.64 eV for Al, −7.85 eV for Si and −1.10 eV for O, in equilibrium with O₂ gas at 1000 K and 1 bar, solid Ca₂SiO₄ from the Materials Project, solid Ca₂Al₂SiO₇ from the Materials Project and solid Ca₅Al₆O₁₄ from the Materials Project.", "In that growth, with the Fermi level at the valence-band top, the formation energies, in the order in which the donors would pin it, are −1.80 eV for the O vacancy (2+), −2.90 eV for the SiO₄ vacancy (4+), −1.61 eV for Al on O (5+), −0.02 eV for Si on Al (+), 0.16 eV for Si on O (6+), 0.12 eV for interstitial Al (3+), 0.19 eV for Ca on O (4+), 0.18 eV for the SiO₄ vacancy (3+, spin 1/2), 1.71 eV for Al on O (4+, spin 1/2), 0.86 eV for interstitial Ca (2+), 2.16 eV for Si on O (5+, spin 1/2), 2.16 eV for interstitial Si (4+), 1.08 eV for Si on Ca (2+), 0.63 eV for Al on Ca (+), 3.83 eV for Si on O (4+), 3.77 eV for Al on O (3+), 3.93 eV for Ca on O (3+, spin 1/2), 4.36 eV for interstitial Si (3+, spin 1/2), 1.87 eV for the O vacancy (+, spin 1/2), 4.22 eV for interstitial Al (2+, spin 1/2), 6.58 eV for Si on O (3+, spin 1/2), 5.58 eV for Ca on O (2+), 7.39 eV for Al on O (2+, spin 1/2), 8.74 eV for Si on O (2+), 4.81 eV for Si on Ca (+, spin 1/2), 5.71 eV for O on Si (+, spin 1/2), 5.93 eV for O on Al (+), 6.26 eV for interstitial Ca (+, spin 1/2), 10.51 eV for Ca on O (+, spin 1/2), 12.46 eV for Al on O (+) and 13.40 eV for Si on O (+, spin 1/2). For a lower form of interstitial Al (3+) and a lower form of Ca on O (4+) there is only a rough estimate from PBEsol, by which each would pin the Fermi level later. Around the O vacancy (2+), its 2 nearest Al (at first 1.85 Å away) move about 0.25 Å outwards.", "n-type limit: 2.30 eV, counted from the conduction-band bottom into the gap. With the Fermi level there, Al on Si (−) costs nothing. This is with chemical potentials, counted from the elements at 0 K, of −1.82 eV for Ca, −0.92 eV for Al, 0.00 eV for Si and −4.91 eV for O, in equilibrium with elemental Si, solid Ca₂SiO₄ from the Materials Project, solid Ca₂Al₂SiO₇ from the Materials Project and solid Ca₃Al₂Si₃O₁₂ from the Materials Project.", "In that growth, with the Fermi level at the conduction-band bottom, the formation energies, in the order in which the acceptors would pin it, are −2.30 eV for Al on Si (−), −4.15 eV for the Ca vacancy (2−), −5.88 eV for O on Ca (4−), −5.55 eV for the Si vacancy (4−), −4.05 eV for the Al vacancy (3−), −7.27 eV for O on Si (6−), −2.32 eV for interstitial O (2−), −3.49 eV for O on Si (5−, spin 1/2), −1.70 eV for O on Ca (3−, spin 1/2), −0.88 eV for the Si vacancy (3−, spin 1/2), −0.35 eV for Si on O (4−), −0.21 eV for Si on O (5−, spin 1/2), 0.27 eV for O on Si (4−), 0.76 eV for Si on O (3−, spin 1/2), 0.63 eV for the Al vacancy (2−, spin 1/2), 0.33 eV for Ca on Al (−), 0.84 eV for Si on O (2−), 2.24 eV for Al on O (4−, spin 1/2), 2.51 eV for Al on O (3−), 3.77 eV for O on Si (3−, spin 1/2), 3.15 eV for O on Ca (2−), 1.85 eV for the Ca vacancy (−, spin 1/2), 3.83 eV for Al on O (2−, spin 1/2), 2.28 eV for interstitial O (−, spin 1/2), 3.18 eV for Si on O (−, spin 1/2), 6.80 eV for O on Al (2−, spin 1/2), 8.38 eV for Ca on O (2−), 9.17 eV for O on Si (2−), 5.03 eV for Al on O (−), 9.17 eV for Ca on O (−, spin 1/2), 11.15 eV for O on Al (−) and 13.08 eV for O on Si (−, spin 1/2). Where a defect costs more at a greater charge, by these energies it never takes that charge with the Fermi level in the gap. For O on Al (3−), O on Al (5−), a lower form of Ca on O (2−), Ca on O (4−), Ca on O (3−), a lower form of Al on O (3−) and a lower form of Si on O (4−) there is only a rough estimate from PBEsol, by which each would pin the Fermi level later. Al on Si (−) has 4 O at 1.68 to 1.77 Å, where Si had 4 O at 1.58 to 1.65 Å.", "HSE06 often falls short in a gap this wide. DD-RSH-CAM, a hybrid whose exact exchange follows the crystal's screening in r²SCAN, puts the band edges 8.4 eV apart, by our DFT code and without spin–orbit coupling. In oxides that is often 0.5 eV or more too wide. With its edges in place of HSE06's, the same defects would give a p-type limit of 2.19 eV and an n-type limit of 2.82 eV. In our tests on four oxides and nitrides, published n-type limits lay within about 0.2 eV of DD-RSH-CAM's, and three p-type ones between the two hybrids'.", "O on Ca (2+), O on Ca (+), O on Al (3+), O on Al (2+) and O on Si (2+) are left out, since each doesn't hold that charge here, and takes electrons from the valence band or from distant atoms. Whether a defect holds a charge was tested only in PBEsol or r²SCAN, so a state that is left out might be held with the Fermi level between r²SCAN's band edge and HSE06's. One of the runs for each of O on Al (3−) and O on Al (5−) gave no usable energy, so a cheaper form may have been missed. A hole or an electron in a wide orbital that is made of a band's own states is taken to move with that band's edge from r²SCAN to HSE06. The formation energies above include that change, which is 0.82 eV for the Ca vacancy (−, spin 1/2)."]}, "run_times": {"this_property": ["Our DFT code, r²SCAN single point (19 atoms, 64 k-points): 16 s on 4 vCPUs (AMD EPYC).", "Our DFT code, HSE06 single point with band energies (19 atoms, 24 k-points, bands at 1 k-point): 52 s on 16 vCPUs (AMD EPYC).", "Our DFT code, r²SCAN single point with band energies (19 atoms, 98 k-points, bands at 4 k-points): 20 s on 4 vCPUs (AMD EPYC).", "Our DFT code, r²SCAN DFPT Γ-point phonons, permittivity and Born charges with their ground state (19 atoms, 64 k-points, further k-points of its own for the field's response): 36 s on 16 vCPUs (AMD EPYC).", "pydefect, finite-size charge corrections, 247 runs: 2 to 6 s each on 4 vCPUs, summing to 12 min.", "Our DFT code, r²SCAN DFPT permittivity and Born charges with their ground state (19 atoms, 64 k-points, further k-points of its own for the field's response): 18 s on 16 vCPUs (AMD EPYC).", "Our DFT code, RPA@r²SCAN dielectric matrix at one q-point with its ground state (19 atoms, 3 k-points, 854 empty bands, 150 eV screening cutoff): 18 s on 16 vCPUs (AMD EPYC).", "Our DFT code, DD-RSH-CAM single point (19 atoms, 24 k-points): 47 s on 16 vCPUs (AMD EPYC).", "Our DFT code, DD-RSH-CAM's screened stand-in single point with band energies (19 atoms, 24 k-points, bands at 1 k-point): 66 s on 16 vCPUs (AMD EPYC).", "Its runs, timed or not, include those on the perfect crystal, and any on an element, but not those behind its hull of competing phases."]}}